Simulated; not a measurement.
{"formula": "C4H16Ga2MnN4S4", "space_group": "C2/c", "property": "relaxed structure and formation energy", "method": {"name": "r²SCAN+rVV10", "program": "dft", "known_error": "On molecular and organic crystals with hydrogen in our tests, none with a Hubbard U, it put 14 formation energies 0.1 eV per atom below their measured enthalpies, and made volumes 5% too small, on average. Its competing phases and elements may have used one too. Put on one zero, their energies agreed within 0.13 meV per atom in nine of ten, but about one magnetic run in fifty ended in another state."}, "notes": ["The hull is built from a list of measured and predicted phases of these elements, in the same method. Most of those were relaxed by a learned potential and then loosely by DFT, which in a few left the potential's cell as it was.", "In our tests the cohesive energies of 22 transition metals missed by 0.4 eV per atom on average, and a compound carries its elements' errors in proportion.", "The formation energy leaves out zero-point energy, which matters with so much hydrogen, and in our tests those of compounds rich in N–H bonds lay 0.06 to 0.19 eV per atom below their measured enthalpies.", "An organic compound can lie far above the hull and still keep, since its bonds change only over high barriers.", "The groups are judged by their atoms' distances, and leave out bonds to metals.", "A label such as N1 counts that element's sites, in the structure's order.", "Our list of phases has no other structure of this formula, so none was compared.", "Its gap is called direct or indirect in the zone of the magnetic cell, which is twice as large as the crystal's primitive cell and folds its bands.", "Without a U, the gap in r²SCAN+rVV10 of a compound with moments on an open d shell can be several times too narrow.", "r²SCAN+rVV10 can choose the wrong magnetic order, or give one to a crystal that really has none."], "values": {"formation_energy_eV_per_atom": -0.394, "energy_above_hull_meV_per_atom": 69, "cohesive_energy_eV_per_atom": 3.92, "band_gap_eV": 2.52, "gap_is_direct": true, "least_direct_gap_eV": 2.52, "density_g_per_cm3": 2.26, "volume_Å3_per_atom": 10.5, "magnetic_order": "antiferromagnetic", "kind_of_order_is_decided_in_this_method": true, "net_moment_μB_per_formula_unit": 0.0, "covalent_groups_of_non_metals_per_formula_unit": {"C2H8N2": 2}, "dimensions_of_bonding": 3, "is_polar": false, "nearest_neighbours_Å": {"N–H": 1.02, "H–C": 1.09, "N–Mn": 2.25, "Ga–S": 2.28}, "neighbours": {"N1 and N2": "2 H at 1.02 Å (106 to 108° apart), 1 C at 1.47 Å and 1 Mn at 2.25 Å (C–N–Mn 107 to 108°)", "H1, H2, H5 and H8": "1 C at 1.09 Å", "H3 and H6": "1 N at 1.02 Å, facing 1 S at 2.55 to 2.74 Å (N–H···S 147 to 151°)", "H4": "1 N at 1.02 Å", "H7": "1 N at 1.02 Å, facing 1 S at 2.92 Å (N–H···S 145°)", "Mn": "4 N at 2.25 Å and 2 S at 2.67 Å [MnN₄S₂ octahedron, angles 79 to 101°]", "Ga": "4 S (2 at 2.28 and 2 at 2.30 Å) [GaS₄ tetrahedron, angles 97 to 119°]", "C1 and C2": "2 H at 1.09 Å (109° apart), 1 N at 1.47 Å and 1 C at 1.51 Å (N–C–C 109 to 110°)", "S1 and S2": "2 Ga at 2.28 Å (82° apart)", "S3": "2 Ga at 2.30 Å (83° apart) and 1 Mn at 2.67 Å"}, "shortest_distances_of_other_pairs_Å": {"Ga–Ga": 2.99}, "lowest_mixture_of_other_formulas": [{"formula": "Ga2(NH3)2S3", "space_group": "R3c", "share_of_atoms": 0.419, "formation_energy_eV_per_atom": -0.61, "structure_is_from": "OQMD"}, {"formula": "NH3", "space_group": "P2_13", "share_of_atoms": 0.258, "formation_energy_eV_per_atom": -0.365, "structure_is_from": "the Materials Project"}, {"formula": "CH4", "space_group": "I-43m", "share_of_atoms": 0.161, "formation_energy_eV_per_atom": -0.258, "structure_is_from": "the Materials Project"}, {"formula": "C", "share_of_atoms": 0.097}, {"formula": "MnS", "space_group": "F-43m", "share_of_atoms": 0.065, "formation_energy_eV_per_atom": -1.103, "structure_is_from": "the Materials Project"}], "energy_above_that_mixture_meV_per_atom": 69}, "measured": ["Measured at 293 K: a = 14.300 Å, b = 7.951 Å, c = 12.118 Å and β = 100.19° (Vaqueiro, Inorganic Chemistry, 2006; COD 4332026). The relaxed volume is 4.0% smaller. In the measured cell, the relaxed fractional coordinates put every atom but H within 0.06 Å of its measured place, and every H within 0.19 Å. A measured place of H is often rough, above all where it was found with X-rays, which hardly see H and put it too near the atom that it is bonded to.", "Measured: volume 10.94 Å³/atom (293 K, diffraction)."], "structure": {"cell": {"a": 14.057, "b": 7.795, "c": 12.067, "beta": 100.11}, "sites": [["N", "8f", 0.1406, 0.0401, 0.9545], ["N", "8f", 0.2408, 0.1438, 0.1708], ["H", "8f", 0.0595, 0.0741, 0.0823], ["H", "8f", 0.0755, 0.145, 0.5491], ["H", "8f", 0.0825, 0.079, 0.8972], ["H", "8f", 0.1702, 0.06, 0.4184], ["H", "8f", 0.1728, 0.0762, 0.7292], ["H", "8f", 0.1937, 0.3607, 0.7772], ["H", "8f", 0.1965, 0.2194, 0.2084], ["H", "8f", 0.2512, 0.1159, 0.6313], ["Mn", "4c", 0.25, 0.25, 0], ["Ga", "8f", 0.0007, 0.4873, 0.3738], ["C", "8f", 0.1105, 0.0193, 0.5592], ["C", "8f", 0.1969, 0.0279, 0.6537], ["S", "4e", 0, 0.266, 0.25], ["S", "4e", 0, 0.7083, 0.25], ["S", "8f", 0.1241, 0.4972, 0.0259]], "relaxed_in": "r²SCAN+rVV10", "before_relaxation": {"source": "a measured one from the Crystallography Open Database", "space_group": "C2/c", "cell": {"a": 14.3, "b": 7.951, "c": 12.118, "beta": 100.19}, "sites": [["N", "8f", 0.1428, 0.0445, 0.9532], ["N", "8f", 0.2407, 0.144, 0.1696], ["H", "8f", 0.0649, 0.0611, 0.0791], ["H", "8f", 0.0851, 0.1321, 0.5442], ["H", "8f", 0.0863, 0.0894, 0.9008], ["H", "8f", 0.1718, 0.0496, 0.416], ["H", "8f", 0.1775, 0.0646, 0.7215], ["H", "8f", 0.1944, 0.3641, 0.7837], ["H", "8f", 0.1998, 0.2175, 0.2082], ["H", "8f", 0.2462, 0.1051, 0.6305], ["Mn", "4c", 0.25, 0.25, 0], ["Ga", "8f", 0.0005, 0.4884, 0.3736], ["C", "8f", 0.1133, 0.0172, 0.5575], ["C", "8f", 0.1982, 0.025, 0.6512], ["S", "4e", 0, 0.2719, 0.25], ["S", "4e", 0, 0.7046, 0.25], ["S", "8f", 0.1216, 0.4968, 0.0258]]}}, "notes_on_the_results": {"notes": ["DFT reaches this structure both by itself and after a learned potential has taken the relaxation's first steps. No distortion of lower symmetry was looked for, except any that an order of spins or orbitals brings, so the crystal may be unstable against one.", "Through its 4 N and 2 S, Mn shares corners with 4 Ga. Through its 4 S, Ga shares edges with 2 Ga, and corners with 2 Mn. That count leaves out C.", "The formation energy is relative to N₂ molecules, H₂ molecules, antiferromagnetic δ-Mn (lower in r²SCAN+rVV10 than its usual form), α-Ga, graphite and orthorhombic S₈.", "The MnS in the mixture lies 13 meV per atom below its usual form, which is in space group Fm-3m (COD 9008675).", "The relaxed crystal is itself among the listed phases, and the Materials Project or the COD lists a sample in its space group.", "The spins lie 7.2 Å or more apart and hardly couple, so they would be paramagnetic at all but the lowest temperatures."]}, "run_times": {"relaxation_and_ground_state": ["The learned potential PET-OMat, first guess at the structure, which DFT may not use (62 atoms): 16 s on 4 vCPUs (AMD EPYC).", "r²SCAN+rVV10 single point, 12 runs (spin-polarised): from 13 s (62 atoms, 18 k-points, light settings) to 57 s (124 atoms, 32 k-points) on 16 vCPUs (AMD EPYC), summing to 4.6 min.", "r²SCAN+rVV10 relaxation, 2 runs (62 atoms, spin-polarised): 41 s (15 k-points, 7 steps) and 46 s (18 k-points, 8 steps) on 16 vCPUs (AMD EPYC).", "r²SCAN+rVV10 single point with band energies, 2 runs (124 atoms, 32 k-points, spin-polarised): 2.5 min (bands at 56 k-points) and 2.7 min (bands at 31 k-points) on 16 vCPUs (AMD EPYC).", "Together these used 3.0 vCPU-hours."]}}